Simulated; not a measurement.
{"formula": "YSi3", "space_group": "I4/mmm", "property": "pair of antisites", "of": {"defect": "Si and Y on each other's sites", "ends_as": "another defect, in which an exchanged atom lies far from the site that it was given", "charge": 0}, "method": {"name": "r²SCAN supercell, relaxed in a fixed cell", "program": "dft", "known_error": "It wasn't checked against measurement; in our tests larger cells changed it by up to 0.52 eV, and may change it by more where the two atoms aren't neighbours or leave their sites."}, "notes": ["Two nearby atoms of unlike elements, from among Si and Y, were exchanged in a supercell of 64 atoms that repeats every 10.2 Å, and all atoms were relaxed in the fixed cell.", "An element's sites are numbered in the order in which the structure lists them.", "The remaining notes are on the crystal's structure and ground state.", "A real form can lie above another if it is made at high pressure or temperature. DFT can also misrank two forms, as r²SCAN puts rutile above anatase, and hcp Co above bcc."], "caution": "The crystal's structure or ground state is in some doubt; see the notes after the results.", "values": {"energy_to_exchange_two_nearby_atoms_eV": 2.47}, "structure": {"cell": {"a": 7.213, "c": 10.865}, "sites": [["Y", "4d", 0, 0.5, 0.25], ["Y", "4e", 0, 0, 0.1707], ["Si", "8i", 0.3287, 0, 0], ["Si", "16m", 0.187, 0.187, 0.3896]], "relaxed_in": "r²SCAN", "starting_structure": "a calculated one from the Materials Project"}, "ground_state": {"method": "r²SCAN", "program": "dft", "energy_above_hull_meV_per_atom": 161, "magnetic_order": "none"}, "notes_on_the_results": {"notes": ["The cheapest pair that stays exchanged is Si2–Y1 (4.72 Å), whose exchange takes 2.47 eV.", "The exchanged Y ends 1.2 Å from the site that it was given, so the energy is that of what the swap turns into, and not of a plain pair of antisites. The distances that shorten by 0.4 Å or more, to under 3.6 Å, are 2 Si–Y from 3.61 to 2.87 Å, 2 Si–Y from 3.71 to 3.03 Å, 3 Si–Si from 3.04 to 2.39 Å, 1 Si–Si from 3.29 to 2.42 Å, 1 Si–Y from 4.51 to 3.36 Å, 1 Si–Y from 3.81 to 3.41 Å and 6 more, which may include new bonds. In all, 2 Si and 1 Y move by 1.1 to 1.8 Å.", "A learned potential (PET-OMat) gave DFT its first guesses, and found no other low minimum by pushing the atoms around this pair, leaving aside any in which it goes back. Also relaxed: Si2–Y2 (3.26 Å), 0.21 eV higher; Si2–Y2 (3.05 Å), 0.53 eV higher; Si2–Y1 (5.35 Å), 0.74 eV higher; Si1–Y2 (3.01 Å) from a pushed guess, 1.12 eV higher; Si1–Y2 (3.01 Å) from its first guess, 1.21 eV higher. Part of that comparison is only on the relaxation's coarser k-points. Si2–Y1 (3.04 Å) doesn't count, since on relaxing one of the two atoms goes back to its own site. A further pair was relaxed only with that potential, which puts Si1–Y1 (2.98 Å) higher, though it can misrank them.", "The remaining notes are on the crystal's structure and ground state.", "Another structure of this formula, one built by analogy with a form of YGe₃, in space group Cmcm, lies 19 meV per atom below the crystal."]}, "run_times": {"this_property": ["The learned potential PET-OMat, relaxations of a supercell with an antisite pair, 2 runs (64 atoms): 55 s (2 defect positions) and 71 s (5 defect positions) on 16 vCPUs (AMD EPYC).", "r²SCAN relaxation in a fixed cell, 10 runs (64 atoms, 3×3×3 k-mesh): from 26 s (5 steps) to 7.8 min (24 steps) on 16 vCPUs, summing to 18 min.", "r²SCAN single point, 3 runs: from 5 s (16 atoms, 8×8×8 k-mesh) to 2.1 min (64 atoms, 128 k-points) on 16 vCPUs (AMD EPYC), summing to 3.1 min.", "r²SCAN single point (16 atoms, 108 k-points): 7 s on 4 vCPUs (AMD EPYC 9R45).", "Together these used 6.2 vCPU-hours.", "Its runs, timed or not, include those on the perfect crystal."]}}